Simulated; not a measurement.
{"formula": "C14H14CdN4S2", "space_group": "P2_1/c", "property": "band gap", "method": {"name": "HSE06, without phonons or spin–orbit coupling, but for the values that name the coupling", "program": "dft", "known_error": "In our tests on crystals other than halides to which it gave 4 to 6 eV, HSE06 missed 14 measured band gaps by 0.4 eV on average, nearly always too narrow, and 28 edges of absorption by as much, either way."}, "notes": ["HSE06's band edges were sought on its k-mesh, at points where the ground state's bands lie at or near their edges, and where its own levels pointed to a narrower gap. So a place that symmetry doesn't fix is usually taken from those bands, and is only rough.", "Coordinates of k are in the reciprocal axes of the conventional cell."], "values": {"band_gap_eV": 4.49, "gap_type": "indirect, but nearly direct", "valence_top_at": "near k = (0.46, 0.17, −0.37)", "conduction_bottom_at": "near k = (0.42, 0, 0.22)", "least_direct_gap_eV": 4.5, "least_direct_gap_at": "near k = (0.55, 0, −0.26)", "band_gap_with_spin_orbit_eV": 4.49}, "structure": {"cell": {"a": 5.779, "b": 17.145, "c": 8.402, "beta": 109.51}, "sites": [["Cd", "2a", 0, 0, 0], ["C", "4e", 0.0913, 0.1249, 0.2981], ["C", "4e", 0.2051, 0.1774, 0.425], ["C", "4e", 0.458, 0.1733, 0.5067], ["C", "4e", 0.4559, 0.0634, 0.328], ["C", "4e", 0.4524, 0.0915, 0.9075], ["C", "4e", 0.4171, 0.6137, 0.0436], ["C", "4e", 0.4105, 0.73, 0.8584], ["N", "4e", 0.2135, 0.0689, 0.2481], ["N", "4e", 0.3368, 0.5778, 0.5348], ["H", "4e", 0.0978, 0.2223, 0.4587], ["H", "4e", 0.1045, 0.6273, 0.2692], ["H", "4e", 0.2205, 0.6065, 0.9841], ["H", "4e", 0.3591, 0.7022, 0.7342], ["H", "4e", 0.2409, 0.7503, 0.376], ["H", "4e", 0.4752, 0.2195, 0.1417], ["H", "4e", 0.4492, 0.5174, 0.2137], ["S", "4e", 0.1617, 0.112, 0.8261]], "relaxed_in": "r²SCAN+rVV10", "starting_structure": "a measured one from the Crystallography Open Database"}, "ground_state": {"method": "r²SCAN+rVV10", "program": "dft", "energy_above_hull_meV_per_atom": 207, "band_gap_eV": 3.63, "magnetic_order": "none"}, "notes_on_the_results": {"notes": ["At their nearest, the two edges' k-points lie 0.22 Å⁻¹ apart.", "Spin–orbit coupling doesn't change the gap in r²SCAN on this structure, and so is taken not to change HSE06's.", "The remaining notes are on the crystal's structure and ground state.", "Its volume ends 8% smaller than in the measured structure from which it began. The calculation leaves out thermal and zero-point expansion."]}, "run_times": {"this_property": ["HSE06 single point with band energies (70 atoms, 10 k-points, bands at 9 k-points): 42 s on 32 vCPUs (AMD EPYC).", "r²SCAN single point, 2 runs (70 atoms): 10 s (12 k-points) and 26 s (60 k-points) on 16 vCPUs (AMD EPYC).", "r²SCAN single point with band energies, 4 runs (70 atoms, 12 k-points): from 14 s (bands at 10 k-points) to 27 s (bands at 43 k-points) on 16 vCPUs (AMD EPYC), summing to 78 s.", "r²SCAN+SOC single point with band energies (70 atoms, 12 k-points, with a search for the band edges over many further k-points): 46 s on 16 vCPUs (AMD EPYC).", "Together these used 65 vCPU-minutes.", "Of these, the runs added for a study of the band edges with spin–orbit coupling (methods run: r²SCAN, r²SCAN+SOC) used 43 vCPU-minutes.", "A calculation may also rest on runs that weren't added for it."]}}